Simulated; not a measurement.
{"formula": "KTiIO6", "space_group": "P312", "property": "effective masses", "method": {"name": "r²SCAN without spin–orbit coupling or phonons, as the bare bands' conductivity masses, averaged over each edge's carriers at 300 K", "program": "The DFT code and BoltzTraP2 26.3.1", "known_error": "We have no test on bands as narrow as its holes', whose masses depend strongly on the functional, and whose real carriers often hop as small polarons, while in our tests the electrons' masses of 12 semiconductors were 8% off HSE06's."}, "notes": ["A carrier's mass is the harmonic mean over directions.", "The distance to the next band is the least at one k-point, among the states within 0.1 eV of the edge.", "The remaining notes are on the crystal's structure and ground state.", "The gap in r²SCAN is typically 20 to 30% too narrow, by our tests."], "structure": {"cell": {"a": 5.17, "c": 5.934}, "sites": [["K", "1a", 0, 0, 0], ["Ti", "1d", "1/3", "2/3", 0.5], ["I", "1f", "2/3", "1/3", 0.5], ["O", "6l", 0.3924, 0.0124, 0.6803]], "relaxed_in": "r²SCAN", "starting_structure": "a calculated one, made by putting other elements into a structure from the Materials Project or the Crystallography Open Database and relaxing it with the learned potential PET-OMat"}, "values": {"electron_mass_mₑ": 0.97, "electron_masses_by_direction_mₑ": {"in the ab plane": 0.69, "along c": 6.3}, "electron_density_of_states_mass_mₑ": 1.3, "effective_density_of_conduction_states_at_300_K_per_cm3": 3.7e+19, "conduction_bottom_at": "Γ", "distance_to_the_next_conduction_band_eV": 1.48, "hole_mass_mₑ": 7.9, "hole_masses_by_direction_mₑ": {"in the ab plane": 6.3, "along c": 17}, "hole_density_of_states_mass_mₑ": 15, "effective_density_of_valence_states_at_300_K_per_cm3": 1.4e+21, "valence_top_at": "M", "distance_to_the_next_valence_band_eV": 0.28}, "ground_state": {"method": "r²SCAN", "program": "dft", "energy_above_hull_meV_per_atom": 12, "magnetic_order": "none"}, "run_times": {"this_property": ["r²SCAN single point with band energies, 2 runs (9 atoms, 81 k-points): 14 s (bands at 55 k-points) and 19 s (bands at 75 k-points) on 4 vCPUs (Intel Xeon).", "r²SCAN single point with band energies, 3 runs (9 atoms, 81 k-points): from 7 s to 34 s (both of those: bands at 320 k-points) on 16 vCPUs, summing to 51 s.", "BoltzTraP2, band interpolation and Boltzmann transport (9 atoms, 4 bands, 309 irreducible k-points): 5 s on 4 vCPUs (AMD EPYC).", "Together these used 16 vCPU-minutes."]}}